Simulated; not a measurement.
{"formula": "Ca6InO8", "space_group": "Fm-3m", "property": "magnetic ordering temperature, exchange couplings and magnons", "method": {"name": "r²SCAN linear response, with a classical Monte Carlo", "program": "The DFT code and UppASD 6.0.2"}, "notes": ["These values belong to the calculated collinear order, which may well not be the real one, and another order would have others.", "The spins are turned slightly, with all the electrons free to relax, and the energy is mapped on E = −Σ J e·e over pairs of unit vectors, so a positive J favours parallel spins.", "The Curie–Weiss temperature is much rougher than an ordering temperature, and can have the wrong sign where couplings compete.", "A coupling's neighbours are the number of such pairs that an atom of its first site has, on average.", "An element's sites are numbered as they come in the structure.", "The remaining notes are on the crystal's structure and ground state.", "Without a U, r²SCAN can turn an insulating oxide or halide with moments into a metal.", "r²SCAN can give a metal moments that are too large, or that the real one lacks, and can choose the wrong order."], "caution": "Some of these results are doubtful; see the notes after them.", "structure": {"cell": {"a": 9.539}, "sites": [["Ca", "24d", 0, 0.25, 0.25], ["In", "4a", 0, 0, 0], ["O", "8c", 0.25, 0.25, 0.25], ["O", "24e", 0.2278, 0, 0]], "relaxed_in": "r²SCAN", "starting_structure": "a calculated one from the Alexandria database"}, "values": {"curie_temperature_K": 89, "mean_field_temperature_K": 156, "curie_weiss_temperature_K": 156, "model_keeps_the_order": true, "magnon_bandwidth_meV": 666, "spin_wave_stiffness_meV_Å2": 615, "exchange_stiffness_pJ_per_m": 1.1, "mean_spins_with_what_they_induce_μB": {"O2": 0.17}, "chief_couplings": [{"pair": "O2–O2", "distance_Å": 3.07, "neighbours": 4, "J_meV": 4.8}, {"pair": "O2–O2", "distance_Å": 3.67, "neighbours": 4, "J_meV": 1.2}, {"pair": "O2–O2", "distance_Å": 4.35, "neighbours": 1, "J_meV": 13.1}, {"pair": "O2–O2", "distance_Å": 5.85, "neighbours": 16, "J_meV": 0.04}, {"pair": "O2–O2", "distance_Å": 6.75, "neighbours": 8, "J_meV": 0.22}, {"pair": "O2–O2", "distance_Å": 6.75, "neighbours": 4, "J_meV": 0.11}, {"pair": "O2–O2", "distance_Å": 7.41, "neighbours": 8, "J_meV": 0.09}]}, "ground_state": {"method": "r²SCAN", "program": "dft", "energy_above_hull_meV_per_atom": 80, "magnetic_order": "ferromagnetic", "kind_of_order_is_decided_in_this_method": false}, "notes_on_the_results": {"notes": ["No d or f shell in it has a moment of over 0.25 μB, so the model takes the atoms with the largest moments for its spins. Such moments needn't act as rigid spins, so its temperatures may be far off.", "An oxide or a halide without a gap is often a false metal, whose couplings can be far from the real crystal's.", "In this calculation it is a metal.", "All of one atom's couplings add up to: O2 +40.3 meV. The model fades them out between 12 and 24 Å, and each sum is of the faded ones, though the chief couplings are given whole.", "In the model this order is stable against every small turn, so no spiral, canting or other order lies lower.", "Moments this small change their size as they turn, which the model leaves out, so the temperatures may be wrong by a factor of two or more.", "The magnons are from linear spin-wave theory without anisotropy. The higher magnons would be broadened by the electrons' spin flips. The model holds these small moments at a fixed size, so its magnons may be far off.", "The response is on a k-mesh of 432 points, with a smearing of 0.1 eV.", "A metal's distant couplings converge slowly. In our test on 142 metals of up to 16 atoms, by the force theorem, a k-mesh 1.5 times as fine, with the couplings faded out by 36 Å, changed the mean-field temperature by a median 1%. It changed those stiffnesses and magnon speeds that we would give as values by a median 3%, and one in ten by over 14%, and it reversed the order's stability against small turns in 9 of the metals.", "The remaining notes are on the crystal's structure and ground state.", "The magnetic order is undecided, since the lowest states are too close to rank with confidence.", "The ground state's Fermi level lies about 0.2 eV below a gap of about 3.8 eV, with 1 hole between them for every 15 atoms."]}, "run_times": {"this_property": ["r²SCAN single point (15 atoms, 4×4×4 k-mesh, spin-polarised, light settings): 9 s on 4 vCPUs (AMD EPYC).", "r²SCAN single point with exchange couplings (15 atoms, 432 k-points, spin-polarised): 2.9 min on 8 vCPUs (Intel Xeon).", "UppASD, classical Heisenberg Monte Carlo temperature scan with the model's ground state and spin waves (6 spins and 4,731 couplings per cell, supercells of some thousands of spins): 4.3 min on 2 vCPUs (AMD EPYC).", "Together these used 32 vCPU-minutes."]}}